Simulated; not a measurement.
{"formula": "YVO2(SeO3)2", "space_group": "Aem2", "property": "surface energy and band edges", "of": {"face": "(2 1 1)", "terminations": ["O, with O at 0.12 Å, O at 0.30 Å, OSe (out of O2Se) at 0.92 Å and YVO2Se at 1.16 Å beneath it as cut", "O (out of O2Se), with 2 O at 1.42 Å beneath it as cut"]}, "method": {"name": "r²SCAN on a slab", "program": "dft"}, "notes": ["The cut isn't flat, but goes round some atoms.", "The slab's two sides differ, so its energy and stress are their means, and any pair of numbers is in the order of the terminations.", "The slab is bare and stoichiometric. A learned potential (PET-OMat) chose its cut.", "The remaining notes are on the crystal's structure and ground state.", "The gap in r²SCAN is typically 20 to 30% too narrow, by our tests."], "caution": "Some of these results are doubtful; see the notes after them.", "values": {"mean_surface_energy_J_per_m2": null, "ionisation_energy_eV": null, "electron_affinity_eV": null}, "structure": {"cell": {"a": 10.58, "b": 7.255, "c": 8.055}, "sites": [["Y", "4a", 0, 0, 0], ["V", "4b", 0.5, 0, 0.0095], ["Se", "4c", 0.2021, 0.25, 0.311], ["Se", "4c", 0.2738, 0.25, 0.8523], ["O", "4b", 0.5, 0, 0.2079], ["O", "4c", 0.1229, 0.25, 0.9269], ["O", "4c", 0.1375, 0.25, 0.5093], ["O", "4c", 0.4664, 0.25, 0.4711], ["O", "8d", 0.1122, 0.0697, 0.2433], ["O", "8d", 0.3242, 0.0626, 0.9665]], "relaxed_in": "r²SCAN", "starting_structure": "a measured one from the Crystallography Open Database", "slab": {"atoms": 120, "thickness_A": 18.9, "surface_cell": {"a": 5.42, "b": 15.15, "gamma": 85.7}}}, "ground_state": {"method": "r²SCAN", "program": "dft", "energy_above_hull_meV_per_atom": 14, "magnetic_order": "none"}, "notes_on_the_results": {"notes": ["As cut, the slab has an electric field inside, from a polar cut or from charge that passes between its sides, and it wasn't relaxed. Another termination of this face needn't have one. Such a field tilts a slab's levels, and makes its energy depend on its thickness. So its figures are unreliable, and none is given as a value.", "The cut breaks 4.9 Y–O (2.31 to 2.44 Å), 2.4 Se–O (1.71 to 1.73 Å) and 2.4 V–O (1.87 to 2.43 Å) bonds per nm², for the two new faces together."], "on_the_method": {"known_error": "None applies, since it gives no value."}}, "run_times": {"this_property": ["The learned potential PET-OMat, first guess at the structure, which DFT may not use (24 atoms): 14 s on 4 vCPUs (AMD EPYC).", "The learned potential PET-OMat, screening and relaxations of candidate slabs, 6 runs (at most 128 atoms): from 2.2 min (1 face) to 11 min (12 faces) on 16 vCPUs (AMD EPYC), summing to 28 min.", "r²SCAN single point, 31 runs: from 17 s (96 atoms, 2 k-points, cell with vacuum) to 8.8 min (120 atoms, 40 k-points, cell with vacuum) on 16 vCPUs (AMD EPYC), summing to 85 min.", "r²SCAN single point, 7 runs (24 atoms): from 16 s (40 k-points) to 42 s (54 k-points) on 4 vCPUs, summing to 3.8 min.", "r²SCAN relaxation in a fixed cell, 7 runs (cell with vacuum): from 94 s (144 atoms, 4 k-points, 9 steps) to 5.2 min (120 atoms, 25 k-points, 6 steps) on 16 vCPUs (AMD EPYC), summing to 22 min.", "r²SCAN single point with band energies, 3 runs (cell with vacuum): from 3.3 min (144 atoms, 6 k-points, bands at 14 k-points) to 7.5 min (120 atoms, 64 k-points, bands at 15 k-points) on 16 vCPUs (AMD EPYC), summing to 14 min.", "r²SCAN single point with band energies, 2 runs (24 atoms, bands at 1 k-point): 21 s (32 k-points) and 30 s (75 k-points) on 4 vCPUs (AMD EPYC).", "HSE06 single point with band energies (24 atoms, 75 k-points, bands at 1 k-point): 75 s on 16 vCPUs (AMD EPYC).", "HSE06 single point, 2 runs (96 atoms, 2 k-points, cell with vacuum): 1.7 to 1.9 min each on 16 vCPUs (AMD EPYC).", "Together these used 41 vCPU-hours.", "These runs were for 10 cuts of its faces together."]}}